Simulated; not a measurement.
{"material": "amorphous Si₆₈N₃₂ at 2.447 g/cm³", "nominal_atomic_percent": {"N": 32.0, "Si": 68.0}, "how_its_cells_were_made": "Learned potentials (NEPs) cooled 6 melts of about 100 atoms (starting temperature 3100 to 3300 K) at 5.5 to 23 K/ps, at the stated density. Of several coolings of each, the amorphous one of lowest energy was annealed by the learned potential PET-MAD. The amorphous ones were 5 from NEP89 and 1 from the NEP fitted to PBEsol. VASP, in r²SCAN+rVV10 without spin, then relaxed each glass's atoms at 0 K. Springs hindered gas molecules from forming while it was hot. The density is an input. So fast a quench leaves far more dangling bonds than a real film has, and the composition may really crystallise or unmix.", "cell": "Number 2 of 6. One cell's values scatter about the glass's.", "atoms_in_the_cell": {"N": 32, "Si": 68}, "structure": {"method": "A learned potential's quench, last relaxed in r²SCAN+rVV10 by our DFT code.", "cubic_cell_side_angstrom": 11.696, "positions_angstrom": {"N": [[6.38, 9.78, 4.65], [4.53, 8.92, 2.61], [3.59, 7.77, 4.99], [5.36, 2.57, 5.92], [5.98, 7.05, 3.95], [3.7, 3.92, 4.19], [5.06, 9.51, 11.69], [7.95, 6.17, 2.15], [0.98, 2.91, 8.47], [4.41, 6.09, 8.61], [3.71, 3.5, 7.89], [5.61, 4.88, 1.89], [6.04, 11.23, 9.36], [1.82, 8.63, 3.01], [2.4, 7.56, 10.12], [2.54, 4.69, 10.02], [0.9, 9.3, 8.58], [3.34, 8.45, 7.65], [3.35, 10.41, 9.56], [2.89, 1.64, 9.92], [1.32, 9.51, 5.8], [8.95, 2.21, 11.68], [7.29, 8.82, 2.19], [2.41, 2.04, 6.07], [5.81, 7.9, 6.72], [4.23, 0.67, 7.67], [6.84, 4.53, 4.39], [5.44, 8.38, 9.59], [3.37, 6.35, 2.51], [4.81, 5.41, 6.05], [1.5, 0.17, 7.84], [4.42, 6.4, 11.46]], "Si": [[9.52, 5.33, 1.91], [3.42, 6.17, 10.06], [2.96, 0.24, 8.82], [5.78, 11.57, 7.63], [0.79, 4.67, 4.58], [4.86, 7.72, 8.13], [5.0, 10.02, 10.05], [10.48, 8.13, 3.54], [2.49, 8.93, 9.07], [5.09, 7.0, 5.42], [1.75, 9.34, 1.32], [4.39, 0.62, 1.57], [1.15, 4.82, 11.14], [8.79, 9.49, 6.41], [4.17, 5.5, 1.22], [7.96, 0.77, 0.5], [8.4, 4.87, 5.29], [8.76, 3.21, 6.96], [9.55, 7.21, 5.68], [10.93, 0.79, 1.61], [2.5, 3.6, 1.05], [9.37, 0.05, 9.41], [2.56, 3.21, 9.13], [7.42, 7.5, 1.07], [0.75, 9.52, 4.09], [3.31, 7.9, 3.29], [6.5, 1.48, 2.2], [2.4, 8.14, 6.2], [3.9, 2.02, 11.32], [7.98, 10.6, 4.5], [11.38, 8.32, 9.39], [2.47, 1.48, 2.61], [6.06, 8.71, 3.35], [2.32, 2.8, 4.55], [10.22, 4.25, 3.84], [2.67, 4.94, 3.2], [6.61, 5.67, 3.1], [7.09, 0.75, 10.07], [10.52, 1.6, 6.08], [6.89, 1.76, 6.34], [0.69, 10.41, 7.27], [9.13, 7.52, 11.29], [6.44, 9.51, 6.39], [9.56, 10.75, 0.89], [4.06, 9.97, 1.32], [9.71, 9.64, 10.46], [1.01, 11.34, 2.44], [10.95, 6.51, 7.62], [5.49, 7.82, 11.32], [5.92, 2.91, 10.54], [5.25, 4.07, 5.06], [10.87, 7.11, 1.31], [0.94, 7.41, 11.26], [7.77, 1.2, 4.19], [8.36, 5.45, 10.27], [3.66, 5.14, 7.33], [10.01, 1.89, 3.7], [8.82, 9.52, 2.68], [11.48, 3.38, 9.7], [8.6, 3.88, 0.36], [1.42, 5.99, 6.57], [9.82, 4.63, 8.61], [10.47, 1.63, 11.01], [1.02, 1.73, 7.14], [3.97, 2.14, 6.85], [10.17, 11.21, 7.21], [6.46, 3.54, 1.1], [6.56, 4.59, 8.87]]}}, "density": {"method": "It's an input.", "g_per_cm3": 2.45}, "pressure": {"method": "The static pressure at that density, in r²SCAN+rVV10 by our DFT code.", "known_error": "It was within 1.5 GPa of VASP's in 19 films. It depends on the quench, and isn't a prediction of a deposited film's stress.", "gpa": -3.0}, "thermal_conductivity": {"method": "Calculated by the harmonic theory of Allen and Feldman, in r²SCAN+rVV10 without spin, by our plane-wave PAW DFT code. That relaxed the cell's atoms again at its volume, to 0.003 eV/Å, and found its force constants by perturbation theory, at 500 eV and the k-point (¼, ¼, ¼). They were interpolated to 4×4×4 wavevectors. The long-ranged forces of the Born charges are left out in this cell, where the filled and empty levels at that k-point, which may be a defect's, lie within 0.5 eV, and the levels there are smeared by 0.05 eV. A mode's diffusivity sums its couplings to the others by the heat flux, and we gave that sum's delta function a Gaussian's standard deviation of 1.3 meV, which is four spacings of the lower half of the modes. The modes have Bose–Einstein statistics, and the structure is frozen at every temperature. Anharmonicity, the long free paths of sound waves, any electrons' heat and a film's interfaces are left out.", "known_error": "It failed its check, and can read far too low. For 17 films of silicon nitride, silicon and carbon at room temperature, it gave a median 0.7 of the measured value, and 0.4 to 1.0 for eight in ten. It told them apart no better than one constant does. Hydrogenated silicon came out at a third of the measured value, and a bulk diamond-like carbon at under a tenth. Three carbon films read 0.8 to 1.5 at room temperature, and 0.4 to 0.9 at 100 K.", "cautions": ["Some of these results are doubtful; see the notes after them."], "at_300_k_w_per_m_k": 0.835, "along_x_y_and_z_at_300_k_w_per_m_k": [0.666, 0.932, 0.908], "by_temperature_w_per_m_k": {"100 K": 0.421, "150 K": 0.6, "200 K": 0.713, "250 K": 0.786, "300 K": 0.835, "400 K": 0.894, "500 K": 0.926, "600 K": 0.945}, "notes_on_the_results": {"cautions": ["In this cell, halving or doubling the Gaussian changes the value at 100 K by 16%."]}}, "run_times": ["r²SCAN+rVV10 relaxation, perturbation theory and Allen–Feldman sums in our DFT code (100 atoms): 644 s on 16 vCPUs (AMD EPYC)."]}